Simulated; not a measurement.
{"formula": "Na2PtCl6", "space_group": "P2_1/c", "property": "orbital make-up of the electronic states", "method": {"name": "r²SCAN, with Löwdin's projections of the states", "program": "our DFT code", "known_error": "In our tests on 61 crystals, our DFT code and VASP agreed within 0.05 eV on a centre and 1 point on a share nine times in ten, but another choice of orbitals often changes a share by 10 to 60% of itself, and typically moves a centre by 0.1 eV, or by 0.3 for an early metal's d and 0.7 for a metal's p."}, "notes": ["Our DFT code projects the states on free atoms' orbitals, made orthogonal by Löwdin's method, and our own script averages over energy, so counts and shares are approximate.", "A shell's centre is the mean energy of the middle 80% of its filled states, over all its element's atoms, and its marks are the means around their 10% and 90% points. Its count includes its share of the bonds, so a formally empty shell has one too.", "Energies are from the valence-band top, and states are counted down to −12 eV, or −17 for Cl 3p. A shell may have gaps between its marks, so its centre is a mean and needn't be a level. Weight in a distant band can pull a mark far out, and the centre too.", "The shares of the highest filled and the lowest empty state are means over any states that are degenerate with them. Those within 0.3 eV can differ, since a flatter band nearby can outweigh that state.", "The rest of the states lies in shells that aren't named, such as most elements' outer s, or in no orbital, as between the atoms. Most metals' empty p shells aren't projected on, so their neighbours' counts and shares take in part of that weight.", "These states are calculated without spin–orbit coupling, which would split Pt 5d.", "The remaining notes are on the crystal's structure and ground state.", "In our tests on compounds of Rh, Ir, Pd, Pt or Au with oxygen or a halogen, the gap in r²SCAN was typically 30 to 50% narrower than HSE06's, which may itself be too wide."], "values": {"filled_shells": {"Pt 5d": {"electrons_per_atom": 8.0, "centre_eV": -3.38, "lower_mark_eV": -4.9, "upper_mark_eV": -0.3}, "Cl 3p": {"electrons_per_atom": 5.4, "centre_eV": -1.85, "lower_mark_eV": -4.5, "upper_mark_eV": -0.5}}, "shares_within_0.3_eV_of_the_valence_band_top_percent": {"Cl 3p": 68, "Pt 5d": 31, "the rest": 1}, "shares_within_0.3_eV_of_the_conduction_band_bottom_percent": {"Cl 3p": 55, "Pt 5d": 39, "the rest": 5}, "shares_of_the_highest_filled_state_percent": {"Cl 3p": 67, "Pt 5d": 33, "the rest": 1}, "shares_of_the_lowest_empty_state_percent": {"Cl 3p": 54, "Pt 5d": 40, "the rest": 6}}, "structure": {"cell": {"a": 6.531, "b": 6.848, "c": 11.341, "beta": 123.78}, "sites": [["Na", "4e", 0.2894, 0.0877, 0.7598], ["Pt", "2a", 0, 0, 0], ["Cl", "4e", 0.1242, 0.0244, 0.2363], ["Cl", "4e", 0.2291, 0.7132, 0.0525], ["Cl", "4e", 0.3422, 0.1848, 0.0534]], "relaxed_in": "r²SCAN", "starting_structure": "a calculated one from the Alexandria database"}, "ground_state": {"method": "r²SCAN", "program": "our DFT code", "energy_above_hull_meV_per_atom": 0, "magnetic_order": "none"}, "run_times": {"this_property": ["Our DFT code, r²SCAN single point with density of states (18 atoms, 48 k-points, 432-point k-mesh for the density of states): 47 s on 16 vCPUs (Intel Xeon)."]}}